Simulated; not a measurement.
{"formula": "Tl3Cu2F7", "space_group": "I4/mmm", "property": "relaxed structure and formation energy", "method": {"name": "r²SCAN", "program": "our DFT code", "known_error": "On oxides and halides in our tests, it missed measured formation enthalpies by 0.07 eV per atom and volumes by 1% on average. Its competing phases and elements may have used any of our builds. Put on one zero, their energies agreed within 0.13 meV per atom in nine of ten, but about one magnetic run in fifty ended in another state."}, "notes": ["A learned potential took the relaxation's first steps, and DFT finished it. No distortion of lower symmetry was looked for, except any that an order of spins or orbitals brings, so the crystal may be unstable against one.", "The values with spin–orbit coupling rest on a further run, with no atom moved and the spins started along c. All the others leave it out. In our tests on six compounds, our DFT code and VASP differed by 0.01 eV per atom on average in the coupling's effect on the formation energy.", "The hull is built from a list of measured and predicted phases of these elements, in the same method. Most of those were relaxed by a learned potential and then loosely by DFT, which in a few left the potential's cell as it was.", "In our tests the cohesive energies of 22 transition metals missed by 0.4 eV per atom on average, and a compound carries its elements' errors in proportion.", "Without spin–orbit coupling, which lowers free atoms of Tl, Pb, Bi and Po, the cohesive energy is too high.", "The states at the Fermi level are averaged over about 0.1 eV.", "A label such as Tl1 counts that element's sites, in the structure's order.", "The formation energy is relative to hcp Tl, fcc Cu and F₂ molecules.", "Our list of phases has no other structure of this formula, so none was compared.", "Without a U, r²SCAN can turn an insulating oxide or halide with moments into a metal.", "r²SCAN can give a metal moments that are too large, or that the real one lacks, and can choose the wrong order."], "caution": "Some of these results are doubtful; see the notes after them.", "values": {"formation_energy_eV_per_atom": -1.886, "energy_above_hull_meV_per_atom": 25, "cohesive_energy_eV_per_atom": 3.57, "band_gap_eV": 0.0, "states_at_fermi_level_per_eV_per_atom": 0.14, "unenhanced_sommerfeld_coefficient_mJ_per_K2_per_mol_of_atoms": 0.34, "density_g_per_cm3": 7.75, "volume_Å3_per_atom": 15.6, "magnetic_order": "antiferromagnetic", "kind_of_order_is_decided_in_this_method": true, "net_moment_μB_per_formula_unit": 0.0, "formation_energy_with_spin_orbit_eV_per_atom": -1.837, "band_gap_with_spin_orbit_eV": 0.0, "states_at_fermi_level_with_spin_orbit_per_eV_per_atom": 0.15, "dimensions_of_bonding": 3, "is_polar": false, "nearest_neighbours_Å": {"Cu–F": 1.88, "Tl–F": 2.83}, "neighbours": {"Tl1": "12 F (8 at 2.88 and 4 at 2.96 Å) [TlF₁₂ cuboctahedron]", "Tl2": "9 F (4 at 2.83 and 5 at 2.96 Å)", "Cu": "6 F (1 at 1.88, 1 at 1.96 and 4 at 2.09 Å) [CuF₆ octahedron, uneven bonds]", "F1": "2 Cu at 1.96 Å (180° apart) and 4 Tl at 2.96 Å", "F2": "1 Cu at 1.88 Å and 5 Tl at 2.96 Å", "F3": "2 Cu at 2.09 Å (178° apart) and 4 Tl (2 at 2.83 and 2 at 2.88 Å)"}, "shortest_distances_of_other_pairs_Å": {"Tl–Cu": 3.54, "Tl–Tl": 3.9, "Cu–Cu": 3.91}, "lowest_mixture_of_other_formulas": [{"formula": "Tl2CuF4", "space_group": "Cmce", "share_of_atoms": 0.583, "formation_energy_eV_per_atom": -1.911, "structure_is_from": "our own calculations"}, {"formula": "TlCuF3", "space_group": "I4/mcm", "share_of_atoms": 0.417, "formation_energy_eV_per_atom": -1.91, "structure_is_from": "our own calculations"}], "energy_above_that_mixture_meV_per_atom": 25}, "structure": {"cell": {"a": 4.185, "c": 21.376}, "sites": [["Tl", "2a", 0, 0, 0], ["Tl", "4e", 0, 0, 0.1822], ["Cu", "4e", 0, 0, 0.4085], ["F", "2b", 0, 0, 0.5], ["F", "4e", 0, 0, 0.3205], ["F", "8g", 0, 0.5, 0.0929]], "relaxed_in": "r²SCAN", "before_relaxation": {"source": "a calculated one from the Alexandria database", "space_group": "I4/mmm", "cell": {"a": 4.179, "c": 22.183}, "sites": [["Tl", "2a", 0, 0, 0], ["Tl", "4e", 0, 0, 0.1846], ["Cu", "4e", 0, 0, 0.4073], ["F", "2b", 0, 0, 0.5], ["F", "4e", 0, 0, 0.318], ["F", "8g", 0, 0.5, 0.094]]}}, "notes_on_the_results": {"notes": ["Through its 12 F, Tl1 shares faces with 6 Tl and 8 Cu, and corners with 12 Tl. Through its 9 F, Tl2 shares faces with 5 Tl and 4 Cu, edges with 4 Tl, and corners with 8 Tl and 1 Cu. Through its 6 F, Cu shares faces with 8 Tl, and corners with 1 Tl and 5 Cu (Cu–F–Cu 178 to 180°).", "The relaxed crystal is itself among the listed phases, one from Alexandria.", "The Cu ions lie on a symmetry axis and, by a rough count from the net moment, may have their d level partly filled, and no run started from a Jahn–Teller distortion that alternates from ion to ion. So r²SCAN could have missed a gap that needs such a distortion, or an order of the orbitals or charges.", "It has no gap, as the valence and conduction bands overlap, by at least 0.41 eV.", "With spin–orbit coupling it has no gap, as the valence and conduction bands overlap by at least 0.44 eV. Without it there is none, as they overlap by at least 0.41 eV. The two overlaps come from different k-points, so a change in them needn't all be the coupling's."]}, "run_times": {"relaxation_and_ground_state": ["The learned potential PET-MAD, first guess at the structure, which DFT may not use (12 atoms): 13 s on 4 vCPUs (AMD EPYC).", "Our DFT code, r²SCAN single point, 8 runs: from 7 s (12 atoms, 200 k-points, spin-polarised, light settings) to 23 s (12 atoms, 100 k-points, spin-polarised, light settings) on 4 vCPUs, summing to 1.7 min.", "Our DFT code, r²SCAN single point, 4 runs (24 atoms, spin-polarised, light settings): from 10 s to 16 s (both of those: 64 k-points) on 16 vCPUs (Intel Xeon), summing to 48 s.", "Our DFT code, r²SCAN relaxation, 5 runs (spin-polarised): from 29 s (12 atoms, 576 k-points, 4 steps) to 52 s (24 atoms, 288 k-points, 2 steps) on 16 vCPUs (Intel Xeon), summing to 3.2 min.", "Our DFT code, r²SCAN single point with band energies, 3 runs (12 atoms, 576 k-points, spin-polarised): from 32 s (bands at 7 k-points) to 42 s (bands at 119 k-points) on 16 vCPUs, summing to 1.8 min.", "Our DFT code, r²SCAN single point with density of states (12 atoms, 147 k-points, 1,176-point k-mesh for the density of states, spin-polarised): 23 s on 16 vCPUs (Intel Xeon).", "Our DFT code, r²SCAN+SOC single point with density of states (12 atoms, 147 k-points, 1,176-point k-mesh for the density of states): 73 s on 16 vCPUs (Intel Xeon).", "Our DFT code, r²SCAN+SOC single point with band energies (12 atoms, 147 k-points, bands at 10 k-points): 25 s on 16 vCPUs (Intel Xeon).", "Together these used 2.2 vCPU-hours."]}}